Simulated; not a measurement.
{"formula": "BaCa10Mg2", "space_group": "Fmmm", "property": "plasma frequency and Fermi velocity", "method": {"name": "r²SCAN", "program": "The DFT code and BoltzTraP2 26.3.1", "known_error": "In our tests on 28 metals, its plasma frequencies missed the measured ones by 13% in the median and were mostly too high, most of all in the magnets Fe and FeSn, at 1.7 and 2.6 times the measured."}, "notes": ["BoltzTraP2 interpolated the bands from 10780 irreducible k-points. The sums over the Fermi surface are at 300 K, without spin–orbit coupling. The plasma frequency is Drude's, unscreened. All electrons are taken to have one mean free path λ, which isn't calculated. Correlations that make electrons heavier are left out."], "structure": {"cell": {"a": 7.056, "b": 17.497, "c": 17.942}, "sites": [["Ba", "4a", 0, 0, 0], ["Ca", "8e", 0.25, 0.25, 0], ["Ca", "16m", 0, 0.1037, 0.3857], ["Ca", "16m", 0, 0.1687, 0.182], ["Mg", "8d", 0.25, 0, 0.25]], "relaxed_in": "r²SCAN", "starting_structure": "a calculated one from the Alexandria database"}, "values": {"plasma_frequency_eV": 2.81, "rms_fermi_velocity_1e5_m_per_s": 3.31, "resistivity_times_mean_free_path_1e-16_ohm_m2": 22.9, "lowest_plasma_frequency_eV": 2.55, "highest_plasma_frequency_eV": 3.21, "resistivity_times_mean_free_path_along_best_axis_1e-16_ohm_m2": 18.7, "resistivity_times_mean_free_path_along_worst_axis_1e-16_ohm_m2": 25.8}, "ground_state": {"method": "r²SCAN", "program": "dft", "energy_above_hull_meV_per_atom": 65, "magnetic_order": "none"}, "notes_on_the_results": {"notes": ["The plasma frequency is 3.21 eV along a, 2.62 along b and 2.55 along c, with a root mean square of 2.81. On their own k-mesh, these sums have 1.17 states per eV and atom at the Fermi level.", "The resistivity times λ is 18.7 × 10⁻¹⁶ Ω m² along a, 25.8 along b and 25.8 along c, with a harmonic mean of 22.9."]}, "run_times": {"this_property": ["r²SCAN single point with band energies, 30 runs (13 atoms, 96 k-points): from 16 s (bands at 37 k-points) to 62 s (bands at 829 k-points) on 16 vCPUs (AMD EPYC), summing to 22 min.", "BoltzTraP2, band interpolation and Boltzmann transport, 5 runs (13 atoms, 15 bands): from 2 s (37 irreducible k-points) to 14 s (1,323 irreducible k-points) on 4 vCPUs (AMD EPYC), summing to 29 s.", "BoltzTraP2, band interpolation and Boltzmann transport, 2 runs (13 atoms, 15 bands): 44 s (3,496 irreducible k-points) and 8.1 min (10,780 irreducible k-points) on 32 vCPUs (AMD EPYC).", "Together these used 11 vCPU-hours."]}}